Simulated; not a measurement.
{"formula": "ZrTiN2", "space_group": "P4/mmm", "property": "surface energy and work function", "of": {"face": "(1 0 0)", "termination": "half a plane of ZrN, with TiN at 1.57 Å beneath it as cut"}, "method": {"name": "r²SCAN on a slab", "program": "dft", "known_error": "In our r²SCAN tests, work functions were 0.2 eV too low on average and up to 0.7 (37 faces of 16 crystals), and five elements' mean surface energies within 21% of measurement; compounds' are untested."}, "notes": ["The surface stress is rough: in our test on one face of a metal, it went from 0.8 to 1.9 N/m with the mesh and the thickness.", "The cut leaves half of one plane on each side, and a face that ends in a whole plane can have very different values.", "The slab is bare and stoichiometric. A learned potential (PET-OMat) chose its cut and starting positions, from which r²SCAN relaxed it. A reconstruction may have been missed, and no other thickness was tried."], "caution": "The crystal's structure or ground state is in some doubt; see the notes after the results.", "values": {"surface_energy_J_per_m2": 2.06, "work_function_eV": 1.97, "tensile_surface_stress_averaged_over_directions_N_per_m": 1.8, "outer_atoms_move_out_from_slab_middle_A": {"Zr": -0.18, "N": -0.14}}, "structure": {"cell": {"a": 3.141, "c": 4.427}, "sites": [["Zr", "1a", 0, 0, 0], ["Ti", "1d", 0.5, 0.5, 0.5], ["N", "1b", 0, 0, 0.5], ["N", "1c", 0.5, 0.5, 0]], "relaxed_in": "r²SCAN", "starting_structure": "an ordered model of a disordered alloy, made by putting other elements into a structure from the Materials Project or the Crystallography Open Database and relaxing it with the learned potential PET-OMat", "slab": {"atoms": 40, "thickness_A": 15.7, "surface_cell": {"a": 4.43, "b": 6.28, "gamma": 90.0}}}, "ground_state": {"method": "r²SCAN", "program": "dft", "energy_above_hull_meV_per_atom": 87, "magnetic_order": "none"}, "notes_on_the_results": {"notes": ["The cut breaks 28.8 Zr–Ti (3.14 Å), 14.4 Ti–N (2.22 Å), 14.4 Zr–N (2.22 Å), 14.4 Zr–Zr (3.14 Å) and 7.2 Ti–Ti (3.14 Å) bonds per nm², for the two new faces together.", "The remaining notes are on the crystal's structure and ground state.", "Another structure of this formula, one from the Materials Project in space group R-3m, lies 27 meV per atom below the crystal."]}, "run_times": {"this_property": ["The learned potential PET-OMat, first guess at the structure, which DFT may not use (4 atoms): 7 s on 4 vCPUs (Intel Xeon).", "The learned potential PET-OMat, screening and relaxations of candidate slabs, 3 runs (at most 112 atoms): from 32 s (1 face) to 96 s (12 faces) on 16 vCPUs (AMD EPYC), summing to 2.8 min.", "r²SCAN relaxation in a fixed cell, 2 runs (cell with vacuum, 5 steps): 26 s (16 atoms, 144 k-points) and 68 s (28 atoms, 81 k-points) on 4 vCPUs (Intel Xeon 6975P-C).", "r²SCAN relaxation in a fixed cell (40 atoms, 54 k-points, cell with vacuum, 6 steps): 31 s on 16 vCPUs (AMD EPYC).", "r²SCAN single point, 4 runs: from 11 s (4 atoms, 4,860 k-points) to 2.5 min (28 atoms, 169 k-points, cell with vacuum) on 4 vCPUs (Intel Xeon), summing to 3.9 min.", "r²SCAN single point, 2 runs: 10 s (8 atoms, 2,457 k-points) and 29 s (40 atoms, 117 k-points, cell with vacuum) on 16 vCPUs (AMD EPYC).", "Together these used 86 vCPU-minutes.", "These runs were for 3 cuts of its faces together."]}}